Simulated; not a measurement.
{"formula": "TiBe", "space_group": "Pm-3m", "property": "Seebeck coefficient against doping and temperature", "of": {"carriers": "holes"}, "method": {"name": "Boltzmann equation at a constant relaxation time, on HSE06's bands with spin–orbit coupling, as our own script fitted them to its levels and r²SCAN's", "program": "The DFT code and BoltzTraP2 26.3.1", "known_error": "In our tests on five undoped semimetals at 300 K, it had the wrong sign in two, and missed the measured coefficients by 8 to 79 μV/K, while it gave another, Fe₂VAl, a false gap of about 1 eV. In later tests with the DFT code on ScAs and WSi₂, whose bands overlap by over 1 eV, it had the right signs, and missed their small coefficients by up to 7 μV/K. Our only test on a doped crystal whose bands overlap by over 0.1 eV in r²SCAN was Cu₃SbSe₄, which is really a semiconductor, and there it missed measured coefficients by up to 370 μV/K."}, "notes": ["BoltzTraP2 interpolated the bands from 690 k-points that symmetry leaves distinct, and misses further points near the edges by about 1 meV.", "Each mass is that of one parabolic band with as many holes and the same conductivity or Seebeck coefficient. Those are of the holes alone, and count the undoped crystal's own among them.", "While one sign of carrier conducts, the coefficient depends on how the relaxation time changes with energy, and not on its length. The second set of values has scattering in proportion to the density of states, which in doped crystals missed measurements by more, nearly always falling short, and sometimes had the wrong sign. Among undoped semimetals it had the measured sign in CoSi, NbP, NbAs, TaAs and ScAs, but on r²SCAN's bands not in Fe₂VAl.", "Doping only moves the Fermi level in the static crystal's bands, which is crude at 10²¹ per cm³. Phonon drag and polarons are left out, and whether the crystal can be so doped or so heated isn't calculated."], "caution": "Some of these results are doubtful; see the notes after them.", "values": {"net_doping_per_cm3": [1e+18, 1e+19, 1e+20, 1e+21], "seebeck_coefficient_microvolt_per_K": {"300 K": [25, 25, 24, 18], "600 K": [38, 38, 38, 35], "900 K": [31, 31, 32, 40]}, "seebeck_coefficient_with_scattering_by_density_of_states_microvolt_per_K": {"300 K": [2, 2, 2, -2], "600 K": [2, 2, 2, -3], "900 K": [4, 4, 3, -1]}, "conductivity_over_relaxation_time_1e18_per_ohm_m_s": {"300 K": [140, 140, 150, 180], "600 K": [140, 140, 140, 170], "900 K": [150, 150, 150, 170]}, "undoped_seebeck_coefficient_microvolt_per_K": {"300 K": 25, "600 K": 38, "900 K": 31}, "undoped_seebeck_coefficient_with_scattering_by_density_of_states_microvolt_per_K": {"300 K": 2, "600 K": 2, "900 K": 4}, "undoped_conductivity_over_relaxation_time_1e18_per_ohm_m_s": {"300 K": 140, "600 K": 140, "900 K": 150}, "undoped_carriers_of_each_sign_per_cm3": {"300 K": 8.2e+20, "600 K": 9.2e+20, "900 K": 1.1e+21}, "fermi_level_below_the_valence_band_top_eV": {"300 K": [0.14, 0.14, 0.14, 0.2], "600 K": [0.13, 0.13, 0.13, 0.19], "900 K": [0.12, 0.12, 0.12, 0.18]}, "conductivity_mass_in_electron_masses": {"300 K": [0.25, 0.25, 0.26, 0.34], "600 K": [0.3, 0.3, 0.31, 0.38], "900 K": [0.37, 0.38, 0.38, 0.43]}, "seebeck_mass_in_electron_masses": {"300 K": [1.5, 1.5, 1.5, 1.5], "600 K": [1.6, 1.6, 1.6, 1.6], "900 K": [1.7, 1.7, 1.7, 1.7]}, "highest_power_factor_over_relaxation_time_1e10_W_per_m_K2_s": {"300 K": 9.1, "600 K": 22, "900 K": 27}, "doping_at_that_power_factor_per_cm3": {"300 K": 1e+17, "600 K": 5e+20, "900 K": 1e+21}, "seebeck_coefficient_at_that_power_factor_microvolt_per_K": {"300 K": 25, "600 K": 37, "900 K": 40}, "overlap_of_these_bands_eV": 0.62}, "structure": {"cell": {"a": 2.928}, "sites": [["Ti", "1a", 0, 0, 0], ["Be", "1b", 0.5, 0.5, 0.5]], "relaxed_in": "r²SCAN", "starting_structure": "a calculated one from the Materials Project"}, "ground_state": {"method": "r²SCAN", "program": "dft", "energy_above_hull_meV_per_atom": 27, "magnetic_order": "none"}, "notes_on_the_results": {"notes": ["The bands are r²SCAN's, corrected by a fit to HSE06's own levels at 88 k-points. Near the edges the fit misses a point that is left out of it by about 15 meV, on average.", "The bands have an overlap of 0.62 eV, against an overlap of 0.65 eV in r²SCAN with spin–orbit coupling. A narrow gap or an overlap can change much with the method, and these results with it.", "Within 0.3 eV of their top, the valence bands have maxima at a point near k = (0.5, 0.23, 0) (12 valleys). Here k is in the reciprocal axes of the conventional cell. Valleys with a barrier of under 15 meV between them count as one.", "If the real crystal has a gap, even HSE06 may leave it too narrow or closed, since the structure was relaxed without one, which can move the bonds that set it.", "The undoped crystal's own electrons and holes change the coefficient by 10 μV/K or more up to 10²¹ per cm³ at 300 K, up to 10²¹ at 600 K and up to 10²¹ at 900 K, and the second set's often at heavier doping and lower temperature too. Those values hang on the overlap, and on giving electrons and holes the same relaxation time.", "The undoped values hang on the overlap, and the coefficient above all on the assumption that electrons and holes have the same relaxation time.", "The highest power factor is sought among the dopings of 10¹⁷ to 10²¹ per cm³ that give the coefficient the carriers' own sign, and leave the Fermi level within 0.5 eV of the overlap. At 300 and 900 K it is still rising at one of those limits. At 300, 600 and 900 K its coefficient is under 100 μV/K in size, so the carriers' own conduction of heat would leave a poor thermoelectric."]}, "run_times": {"this_property": ["r²SCAN+SOC single point with band energies, 8 runs (2 atoms, 2,048 k-points): from 5 s (bands at 70 k-points) to 9 s (bands at 257 k-points) on 4 vCPUs, summing to 52 s.", "Gaussian-process model of a hybrid's correction to the bands, 4 runs: 3 to 4 s each on 4 vCPUs (Intel Xeon), summing to 13 s.", "HSE06+SOC single point with band energies, 3 runs (2 atoms, 7×7×7 k-mesh, light settings): from 8 s (bands at 28 k-points) to 10 s (bands at 20 k-points) on 16 vCPUs (AMD EPYC), summing to 26 s.", "BoltzTraP2, band interpolation and Boltzmann transport (2 atoms, 4 bands, 690 irreducible k-points): 67 s on 4 vCPUs (Intel Xeon).", "BoltzTraP2, band interpolation and search for valleys (2 atoms, 4 bands, 690 irreducible k-points): 60 s on 4 vCPUs (Intel Xeon).", "Together these used 20 vCPU-minutes."]}}